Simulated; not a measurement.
{"formula": "Sc8CP3Te3", "space_group": "R-3m", "property": "orbital make-up of the electronic states", "method": {"name": "r²SCAN, with Löwdin's projections of the states", "program": "our DFT code", "known_error": "In our tests on 61 crystals, our DFT code and VASP agreed within 0.05 eV on a centre and 1 point on a share nine times in ten, but another choice of orbitals often changes a share by 10 to 60% of itself, and typically moves a centre by 0.1 eV, or by 0.3 for an early metal's d and 0.7 for a metal's p."}, "notes": ["Our DFT code projects the states on free atoms' orbitals, made orthogonal by Löwdin's method, and our own script averages over energy, so counts and shares are approximate.", "A shell's centre is the mean energy of the middle 80% of its filled states, over all its element's atoms, and its marks are the means around their 10% and 90% points. Its count includes its share of the bonds, so a formally empty shell has one too.", "Energies are from the Fermi level, and states are counted down to −17 eV. A shell may have gaps between its marks, so its centre is a mean and needn't be a level. Weight in a distant band can pull a mark far out, and the centre too.", "Densities of states are of both spins, and are converged to about 5%, except beside narrow peaks and in dips. Those at the Fermi level are averaged over about 0.1 eV, so beside a steep edge they take in its tail.", "The rest of the states lies in shells that aren't named, such as most elements' outer s, or in no orbital, as between the atoms. Most metals' empty p shells aren't projected on, so their neighbours' counts and shares take in part of that weight.", "The d shell of Sc is wide enough to take in part of the neighbours' states, so its weight in the filled states and at the Fermi level can be too high.", "These states are calculated without spin–orbit coupling, which would split Te 5p."], "values": {"filled_shells": {"Sc 3d": {"electrons_per_atom": 1.9, "centre_eV": null, "lower_mark_eV": null, "upper_mark_eV": -0.2}, "C 2p": {"electrons_per_atom": 3.5, "centre_eV": -2.76, "lower_mark_eV": -4.0, "upper_mark_eV": -2.5}, "P 3p": {"electrons_per_atom": 4.1, "centre_eV": -3.4, "lower_mark_eV": -4.9, "upper_mark_eV": -2.4}, "Te 5s": {"electrons_per_atom": 1.7, "centre_eV": -12.24, "lower_mark_eV": -12.8, "upper_mark_eV": -11.1}, "Te 5p": {"electrons_per_atom": 4.7, "centre_eV": -3.83, "lower_mark_eV": -5.3, "upper_mark_eV": -2.1}}, "states_at_the_fermi_level_per_eV_per_atom": 0.78, "mean_states_per_eV_per_atom_in_ranges_from_the_fermi_level": {"−1.5 to 0 eV": 0.23, "−0.3 to 0 eV": 0.67, "0 to 0.3 eV": 0.61, "0 to 1.5 eV": 0.68}, "shares_at_the_fermi_level_percent": {"Sc 3d": 85, "Te 5p": 2, "P 3p": 2, "the rest": 10}, "states_at_the_fermi_level_per_eV_per_atom_of_its_element": {"Sc 3d": 1.24, "C 2p": 0.037, "P 3p": 0.07, "Te 5s": 0.007, "Te 5p": 0.093}}, "structure": {"cell": {"a": 7.62, "c": 20.055}, "sites": [["Sc", "6c", 0, 0, 0.267], ["Sc", "18h", 0.1483, 0.8517, 0.0622], ["C", "3a", 0, 0, 0], ["P", "9e", 0.5, 0, 0], ["Te", "9d", 0.5, 0, 0.5]], "relaxed_in": "r²SCAN", "starting_structure": "a calculated one from the Alexandria database"}, "ground_state": {"method": "r²SCAN", "program": "our DFT code", "energy_above_hull_meV_per_atom": 90, "magnetic_order": "none"}, "notes_on_the_results": {"notes": ["Part of Sc 3d lies far down, among the s bands, which pull its lower mark down to −7.4 eV, and can pull its centre too, which comes out at −2.61 eV, so neither is given as a value.", "Within 1.5 eV of the Fermi level the density of states, per eV and atom and averaged over about 0.1 eV, is highest (1.10) at the upper end of that range. Unaveraged, it is under 0.002, as in a gap or a very light band, from about −1.17 to −0.97 eV."]}, "run_times": {"this_property": ["Our DFT code, r²SCAN single point with density of states (15 atoms, 6×6×6 k-mesh, 11×11×11 k-mesh for the density of states): 64 s on 16 vCPUs (Intel Xeon)."]}}